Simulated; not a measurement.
{"formula": "SrCu7F12", "space_group": "Immm", "property": "magnetocrystalline anisotropy and orbital moments", "method": {"name": "r²SCAN with spin–orbit coupling, by second variation with a local stand-in for r²SCAN's exchange–correlation kernel in the spins' response", "program": "dft", "known_error": "On 20 ferromagnetic metals in our tests, given their measured structures and orders, it had the measured easy direction for 15 and the anisotropy constant within a factor of two for 10, but another order can reverse its sign."}, "notes": ["These values belong to the calculated collinear order, which may well not be the real one, and another order would have others.", "The finest k-mesh has 1,536 points, with 136 empty bands and a smearing of 0.1 eV.", "An element's sites are numbered as they come in the structure.", "The remaining notes are on the crystal's structure and ground state.", "r²SCAN+U can choose the wrong magnetic order, or give one to a crystal that really has none.", "With a U, an order of the d orbitals can distort a crystal far more than it really does."], "caution": "The crystal's structure or ground state is in some doubt; see the notes after the results.", "structure": {"cell": {"a": 7.512, "b": 7.704, "c": 8.298}, "sites": [["Sr", "2a", 0, 0, 0], ["Cu", "2b", 0, 0.5, 0.5], ["Cu", "2c", 0.5, 0.5, 0], ["Cu", "2d", 0.5, 0, 0.5], ["Cu", "8k", 0.25, 0.25, 0.25], ["F", "8l", 0, 0.2901, 0.1651], ["F", "8m", 0.1793, 0, 0.2915], ["F", "8n", 0.3132, 0.1686, 0]], "relaxed_in": "r²SCAN+U (U = 3 eV on Cu)", "starting_structure": "a calculated one from the Alexandria database"}, "values": {"anisotropy_constant_MJ_per_m3": null}, "ground_state": {"method": "r²SCAN+U", "program": "dft", "energy_above_hull_meV_per_atom": 118, "magnetic_order": "ferromagnetic"}, "notes_on_the_results": {"notes": ["None of the figures below is given as a value, since it is an oxide or a halide that comes out as a metal, which is often false and then spoils the anisotropy.", "Spin–orbit coupling is added to the collinear state by second variation. In r²SCAN the spin moments within atomic spheres are Cu3 0.16, Cu1 0.55, Cu2 0.12, Cu4 0.43, F2 0.05, F1 0.05, F3 0.04 μB. This calculation leaves out the U, so its moments and gap differ from the ground state's. The net spin moment gives μ₀M = 0.15 T.", "The easiest direction comes out as b. Spins along a cost 0.048 meV per magnetic atom more, and along c, the hardest, 0.354. The barrier between the first two is K = 0.161 MJ/m³, to within about 0.012 from the k-points and their smearing.", "Orbital moments within atomic spheres, in second variation, with the spins along b and then along a, and positive where parallel to the atom's spin: Cu3 0.017 and 0.054; Cu1 0.025 and 0.025; Cu2 0.043 and 0.017; Cu4 0.036 and 0.040 μB.", "The remaining notes are on the crystal's structure and ground state.", "The crystal's relaxation began in space group Im-3 with 20 atoms in the primitive cell, and didn't keep that symmetry.", "The lowest calculated mixture of competing phases rests on the fitted energy of Cu, with which that metal's compounds are usually off by 0.1 eV for each of its atoms, and seldom by over 0.3. Alloys and other metal-rich compounds of Cu are left out in r²SCAN+U, and one of them might lower the mixture.", "The ground state's Fermi level lies about 0.7 eV below a gap of about 0.3 eV, with 3 holes between them for every 20 atoms.", "The crystal comes out as a metal with its U, which suits insulators: a U favours moments, and an order of charges or orbitals that would open a gap can be missed."]}, "run_times": {"this_property": ["r²SCAN single point with force-theorem magnetic anisotropy, 2 runs (20 atoms, 192 k-points, spin-polarised): 94 s and 4.2 min (1,536-point k-mesh for the non-self-consistent bands) on 16 vCPUs (Intel Xeon).", "pymatgen, Ewald sums of magnetic dipoles: 1 s on 4 vCPUs (AMD EPYC).", "Together these used 93 vCPU-minutes."]}}